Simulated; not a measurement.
{"formula": "Sc10Ge3Bi3", "space_group": "P-62m", "property": "relaxed structure and formation energy", "method": {"name": "r²SCAN", "program": "our DFT code", "known_error": "On alloys and other crystals with few anions or none in our tests, it missed measured formation enthalpies by 0.05 eV per atom and volumes by 1.5% on average. Its competing phases and elements may have used any of our builds. Put on one zero, their energies agreed within 0.13 meV per atom in nine of ten, but about one magnetic run in fifty ended in another state."}, "notes": ["A learned potential took the relaxation's first steps, and DFT finished it. No distortion of lower symmetry was looked for, except any that an order of spins or orbitals brings, so the crystal may be unstable against one.", "The values with spin–orbit coupling rest on a further run, with no atom moved and the spins started along c. All the others leave it out. In our tests on six compounds, our DFT code and VASP differed by 0.01 eV per atom on average in the coupling's effect on the formation energy.", "The hull is built from a list of measured and predicted phases of these elements, in the same method. Most of those were relaxed by a learned potential and then loosely by DFT, which in a few left the potential's cell as it was.", "In our tests the cohesive energies of 22 transition metals missed by 0.4 eV per atom on average, and a compound carries its elements' errors in proportion.", "Without spin–orbit coupling, which lowers free atoms of Tl, Pb, Bi and Po, the cohesive energy is too high.", "The states at the Fermi level are averaged over about 0.1 eV.", "A label such as Sc1 counts that element's sites, in the structure's order.", "The formation energy is relative to hcp Sc (ferromagnetic in r²SCAN, unlike the real metal; the moments lower that metal by about 40 meV per Sc atom), diamond Ge and rhombohedral Bi.", "Our list of phases has no other structure of this formula, so none was compared."], "caution": "Some of these results are doubtful; see the notes after them.", "structure": {"cell": {"a": 8.292, "c": 5.963}, "sites": [["Sc", "3f", 0.2425, 0, 0], ["Sc", "3g", 0.7614, 0, 0.5], ["Sc", "4h", "1/3", "2/3", 0.2354], ["Ge", "3f", 0.6157, 0, 0], ["Bi", "3g", 0.3954, 0, 0.5]], "relaxed_in": "r²SCAN", "before_relaxation": {"source": "a calculated one from the Alexandria database", "space_group": "P-62m", "cell": {"a": 8.31, "c": 5.991}, "sites": [["Sc", "3f", 0.2417, 0, 0], ["Sc", "3g", 0.7633, 0, 0.5], ["Sc", "4h", "1/3", "2/3", 0.2349], ["Ge", "3f", 0.6136, 0, 0], ["Bi", "3g", 0.3973, 0, 0.5]]}}, "values": {"formation_energy_eV_per_atom": -0.768, "energy_above_hull_meV_per_atom": 55, "cohesive_energy_eV_per_atom": 4.44, "band_gap_eV": 0.0, "states_at_fermi_level_per_eV_per_atom": 0.76, "unenhanced_sommerfeld_coefficient_mJ_per_K2_per_mol_of_atoms": 1.78, "density_g_per_cm3": 6.05, "volume_Å3_per_atom": 22.19, "magnetic_order": "antiferromagnetic", "kind_of_order_is_decided_in_this_method": false, "net_moment_μB_per_formula_unit": 0.0, "formation_energy_with_spin_orbit_eV_per_atom": -0.752, "band_gap_with_spin_orbit_eV": 0.0, "states_at_fermi_level_with_spin_orbit_per_eV_per_atom": 0.76, "dimensions_of_bonding": 3, "is_polar": false, "nearest_neighbours_Å": {"Sc–Ge": 2.79, "Sc–Sc": 2.81, "Sc–Bi": 2.86}, "neighbours": {"Sc1": "3 Ge (2 at 2.79 and 1 at 3.09 Å), 2 Bi at 3.24 Å and 10 Sc (2 at 3.48, 4 at 3.50 and 4 at 3.59 Å)", "Sc2": "3 Bi (2 at 2.86 and 1 at 3.03 Å), 2 Ge at 3.22 Å and 10 Sc (2 at 3.43 and 8 at 3.59 Å)", "Sc3": "8 Sc (1 at 2.81 and 7 at 3.16 to 3.59 Å), 3 Ge at 2.94 Å and 3 Bi at 3.00 Å", "Ge": "9 Sc at 2.79 to 3.22 Å", "Bi": "9 Sc at 2.86 to 3.24 Å"}, "shortest_distances_of_other_pairs_Å": {"Ge–Bi": 3.5}, "lowest_mixture_of_other_formulas": [{"formula": "Sc5GeBi2", "space_group": "Pnma", "share_of_atoms": 0.75, "formation_energy_eV_per_atom": -0.79, "structure_is_by_analogy": true}, {"formula": "Sc5Ge3", "space_group": "P6_3/mcm", "share_of_atoms": 0.25, "formation_energy_eV_per_atom": -0.919, "structure_is_from": "the Materials Project"}], "energy_above_that_mixture_meV_per_atom": 55}, "notes_on_the_results": {"notes": ["The magnetic order is undecided, since the lowest states are too close to rank with confidence. DFT often gives a metal weak moments that the real one lacks, so this one's may not be real."]}, "run_times": {"relaxation_and_ground_state": ["The learned potential PET-MAD, first guess at the structure, which DFT may not use (16 atoms): 10 s on 4 vCPUs (AMD EPYC).", "Our DFT code, r²SCAN single point, 3 runs (16 atoms): from 20 s (150 k-points, light settings) to 71 s (150 k-points, spin-polarised, light settings) on 4 vCPUs (Intel Xeon), summing to 2.6 min.", "Our DFT code, r²SCAN single point, 8 runs (spin-polarised): from 20 s (16 atoms, 150 k-points, light settings) to 3.5 min (32 atoms, 162 k-points) on 16 vCPUs, summing to 9.7 min.", "Our DFT code, r²SCAN relaxation (16 atoms, 175 k-points, spin-polarised, 5 steps): 48 s on 16 vCPUs (Intel Xeon).", "Our DFT code, r²SCAN single point, 11 runs (spin-polarised, light settings): from 57 s (16 atoms, 150 k-points) to 7.0 min (32 atoms, 108 k-points) on 16 vCPUs, summing to 34 min.", "Our DFT code, r²SCAN single point with band energies (32 atoms, 162 k-points, bands at 84 k-points, spin-polarised): 8.8 min on 16 vCPUs (Intel Xeon).", "Our DFT code, r²SCAN single point with density of states (32 atoms, 30 k-points, 240-point k-mesh for the density of states, spin-polarised): 56 s on 16 vCPUs (AMD EPYC).", "Our DFT code, r²SCAN+SOC single point with density of states (32 atoms, 30 k-points, 240-point k-mesh for the density of states): 8.9 min on 16 vCPUs (Intel Xeon).", "Together these used 17 vCPU-hours."]}}